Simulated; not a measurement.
{"formula": "C12H4CoS12", "space_group": "P-1", "property": "Bader charges", "method": {"name": "r²SCAN+rVV10, with Bader's analysis of the density", "program": "our DFT code", "known_error": "In our tests on over 100 crystals, our DFT code's and VASP's mean charges of an element differed by 0.01 e in the median, and by about 0.3 e at most, in perchlorates, where our DFT code's match a calculation with all the electrons."}, "notes": ["Sites are numbered by element in the order of the structure's list, and are given only where an element's atoms differ by 0.05 e or more.", "A Bader charge is not an oxidation state: in a salt it's usually smaller, and in an alloy it also counts how the atoms share the space.", "Our own script averages the atoms' charges, and gives any maximum of the density on a bond between two like atoms of a non-metal or metalloid to those atoms.", "Electrons between the atoms, as in an electride, count as an atom's unless the density has a maximum there.", "The remaining notes are on the crystal's structure and ground state.", "Without a U, r²SCAN+rVV10 can turn an insulating salt or complex with moments into a metal.", "r²SCAN+rVV10 can give a metal moments that are too large, or that the real one lacks, and can choose the wrong order."], "structure": {"cell": {"a": 7.657, "b": 10.79, "c": 11.657, "alpha": 66.27, "beta": 83.37, "gamma": 79.05}, "sites": [["Co", "2i", 0.2083, 0.0022, 0.0194], ["C", "2i", 0.0906, 0.3568, 0.1518], ["C", "2i", 0.1199, 0.081, 0.7452], ["C", "2i", 0.1152, 0.306, 0.3841], ["C", "2i", 0.1235, 0.2459, 0.5121], ["C", "2i", 0.1343, 0.4704, 0.1539], ["C", "2i", 0.1716, 0.1974, 0.7431], ["C", "2i", 0.3216, 0.7934, 0.2769], ["C", "2i", 0.3596, 0.5331, 0.8654], ["C", "2i", 0.364, 0.9139, 0.2742], ["C", "2i", 0.3793, 0.7461, 0.5056], ["C", "2i", 0.3996, 0.6492, 0.8642], ["C", "2i", 0.386, 0.6894, 0.6334], ["H", "2i", 0.0713, 0.3407, 0.0686], ["H", "2i", 0.1532, 0.5626, 0.0729], ["H", "2i", 0.336, 0.4441, 0.9485], ["H", "2i", 0.4111, 0.6707, 0.9459], ["S", "2i", 0.0655, 0.2227, 0.2943], ["S", "2i", 0.0884, 0.9465, 0.8861], ["S", "2i", 0.0794, 0.0813, 0.6011], ["S", "2i", 0.1629, 0.4714, 0.2981], ["S", "2i", 0.1842, 0.3304, 0.597], ["S", "2i", 0.2179, 0.211, 0.8771], ["S", "2i", 0.2646, 0.7837, 0.1434], ["S", "2i", 0.3273, 0.6574, 0.4218], ["S", "2i", 0.3601, 0.0556, 0.1377], ["S", "2i", 0.3441, 0.5233, 0.7227], ["S", "2i", 0.4164, 0.9125, 0.4155], ["S", "2i", 0.433, 0.7779, 0.7195]], "relaxed_in": "r²SCAN+rVV10", "starting_structure": "a measured one from the Crystallography Open Database"}, "values": {"mean_charges_e": {"Co": 0.76, "C": -0.29, "H": 0.12, "S": 0.18}, "charges_of_unlike_sites_e": {"C1": -0.19, "C2": -0.31, "C3": -0.32, "C4": -0.32, "C5": -0.2, "C6": -0.36, "C7": -0.37, "C8": -0.2, "C9": -0.38, "C10": -0.31, "C11": -0.2, "C12": -0.31, "S1": 0.32, "S2": -0.12, "S3": 0.31, "S4": 0.31, "S5": 0.31, "S6": -0.07, "S7": -0.06, "S8": 0.32, "S9": -0.03, "S10": 0.31, "S11": 0.31, "S12": 0.31}, "mean_basin_volumes_Å3": {"Co": 11.1, "C": 10.4, "H": 5.9, "S": 22.7}}, "ground_state": {"method": "r²SCAN+rVV10", "program": "our DFT code", "energy_above_hull_meV_per_atom": 285, "magnetic_order": "antiferromagnetic"}, "run_times": {"this_property": ["Our DFT code, r²SCAN+rVV10 single point with Bader charges (58 atoms, 120 k-points, spin-polarised): 9.8 min on 16 vCPUs (AMD EPYC)."]}}